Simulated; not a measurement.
{"formula": "Zr4Ir3Pt", "space_group": "Pm", "property": "relaxed structure and formation energy", "method": {"name": "r²SCAN", "program": "our DFT code", "known_error": "On alloys and other crystals with few anions or none in our tests, it missed measured formation enthalpies by 0.05 eV per atom and volumes by 1.5% on average. Its competing phases and elements may have used one too. Put on one zero, their energies agreed within 0.13 meV per atom in nine of ten, but about one magnetic run in fifty ended in another state."}, "notes": ["A learned potential took the relaxation's first steps, and DFT finished it. No distortion of lower symmetry was looked for, except any that an order of spins or orbitals brings, so the crystal may be unstable against one.", "The values with spin–orbit coupling rest on a further run, with no atom moved. All the others leave it out. In our tests on six compounds, our DFT code and VASP differed by 0.01 eV per atom on average in the coupling's effect on the formation energy.", "The hull is built from a list of measured and predicted phases of these elements, in the same method. Most of those were relaxed by a learned potential and then loosely by DFT, which in a few left the potential's cell as it was.", "In our tests the cohesive energies of 22 transition metals missed by 0.4 eV per atom on average, and a compound carries its elements' errors in proportion.", "The states at the Fermi level are averaged over about 0.1 eV.", "A label such as Zr1 counts that element's sites, in the structure's order.", "The formation energy is relative to ω-Zr (lower in r²SCAN than its usual form), fcc Ir and fcc Pt.", "Our list of phases has no other structure of this formula, so none was compared."], "values": {"formation_energy_eV_per_atom": -1.018, "energy_above_hull_meV_per_atom": 13, "cohesive_energy_eV_per_atom": 7.24, "band_gap_eV": 0.0, "states_at_fermi_level_per_eV_per_atom": 0.74, "unenhanced_sommerfeld_coefficient_mJ_per_K2_per_mol_of_atoms": 1.76, "density_g_per_cm3": 12.71, "volume_Å3_per_atom": 18.56, "magnetic_order": "none", "formation_energy_with_spin_orbit_eV_per_atom": -1.006, "band_gap_with_spin_orbit_eV": 0.0, "states_at_fermi_level_with_spin_orbit_per_eV_per_atom": 0.75, "dimensions_of_bonding": 3, "is_polar": true, "nearest_neighbours_Å": {"Zr–Ir": 2.63, "Zr–Pt": 2.72}, "neighbours": {"Zr1 and Zr2": "5 Ir at 2.63 to 3.01 Å, 2 Pt at 2.83 to 2.84 Å and 8 Zr at 3.27 to 3.63 Å", "Zr3": "2 Pt at 2.72 and 2.93 Å, 5 Ir (2 at 2.79, 2 at 2.80 and 1 at 2.82 Å) and 8 Zr at 3.32 to 3.63 Å", "Zr4": "6 Ir at 2.69 to 2.95 Å, 1 Pt at 2.83 Å and 8 Zr at 3.32 to 3.62 Å", "Ir1": "7 Zr at 2.63 to 2.98 Å and 4 Ir (2 at 2.92, 1 at 3.18 and 1 at 3.26 Å)", "Ir2": "7 Zr at 2.67 to 3.01 Å, 2 Pt at 2.90 Å and 2 Ir at 3.18 and 3.26 Å", "Ir3": "7 Zr at 2.69 to 2.95 Å, 2 Ir at 2.92 Å and 2 Pt at 3.25 and 3.26 Å", "Pt": "7 Zr at 2.72 to 2.93 Å and 4 Ir (2 at 2.90, 1 at 3.25 and 1 at 3.26 Å)"}, "lowest_mixture_of_other_formulas": [{"formula": "ZrIr", "space_group": "Cmcm", "share_of_atoms": 0.75, "formation_energy_eV_per_atom": -0.972, "structure_is_from": "the Materials Project"}, {"formula": "ZrPt", "space_group": "Cmcm", "share_of_atoms": 0.25, "formation_energy_eV_per_atom": -1.207, "structure_is_from": "the Materials Project"}], "energy_above_that_mixture_meV_per_atom": 13}, "structure": {"cell": {"a": 5.409, "b": 4.411, "c": 6.226, "beta": 89.81}, "sites": [["Zr", "1a", 0, 0, 0], ["Zr", "1a", 0.2209, 0, 0.4883], ["Zr", "1b", 0.4987, 0.5, 0.8463], ["Zr", "1b", 0.7185, 0.5, 0.343], ["Ir", "1a", 0.5331, 0, 0.1205], ["Ir", "1a", 0.6867, 0, 0.6267], ["Ir", "1b", 0.1947, 0.5, 0.2144], ["Pt", "1b", 0.019, 0.5, 0.7138]], "relaxed_in": "r²SCAN", "before_relaxation": {"source": "a guess, made by putting other elements into another crystal's structure, and relaxing or resizing it with learned potentials", "space_group": "Pm", "cell": {"a": 5.431, "b": 4.419, "c": 6.209, "beta": 90.18}, "sites": [["Zr", "1a", 0, 0, 0], ["Zr", "1a", 0.2205, 0, 0.49], ["Zr", "1b", 0.5023, 0.5, 0.8524], ["Zr", "1b", 0.7155, 0.5, 0.3506], ["Ir", "1a", 0.5312, 0, 0.1267], ["Ir", "1a", 0.6869, 0, 0.633], ["Ir", "1b", 0.1921, 0.5, 0.2176], ["Pt", "1b", 0.0197, 0.5, 0.7165]]}}, "notes_on_the_results": {"notes": ["The relaxed crystal is itself among the listed phases, one built by analogy with a form of Ir₃PtGe₄.", "No lower state came from starting with parallel or opposed spins."]}, "run_times": {"relaxation_and_ground_state": ["The learned potential PET-MAD, first guess at the structure, which DFT may not use (8 atoms): 16 s on 4 vCPUs (Intel Xeon).", "Our DFT code, r²SCAN single point, 12 runs (8 atoms): from 19 s (224 k-points, light settings) to 47 s (224 k-points, spin-polarised, light settings) on 4 vCPUs (AMD EPYC), summing to 7.1 min.", "Our DFT code, r²SCAN single point (8 atoms, 576 k-points): 13 s on 16 vCPUs (AMD EPYC).", "Our DFT code, r²SCAN relaxation (8 atoms, 240 k-points, 7 steps): 21 s on 16 vCPUs (AMD EPYC).", "Our DFT code, r²SCAN single point with band energies (8 atoms, 300 k-points, bands at 420 k-points): 22 s on 16 vCPUs (AMD EPYC).", "Our DFT code, r²SCAN single point with density of states (8 atoms, 160 k-points, 1,280-point k-mesh for the density of states): 11 s on 16 vCPUs (AMD EPYC).", "Our DFT code, r²SCAN+SOC single point with density of states (8 atoms, 160 k-points, 1,280-point k-mesh for the density of states): 1.8 min on 16 vCPUs (AMD EPYC).", "Together these used 76 vCPU-minutes."]}}